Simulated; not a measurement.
{"material": "amorphous Al₀.₆Si₀.₄O₁.₇ on monolayer MoTe₂", "family": "amorphous insulators on monolayer channels", "design": {"channel": "MoTe2", "host": "Al", "guest": "Si", "share": 0.4, "nitrogen": 0}, "what": "one periodic stack of amorphous Al₀.₆Si₀.₄O₁.₇ and monolayer MoTe₂, with two interfaces", "formula": "Al36Mo12H8O106Si24Te24", "method": "A stack is periodic, with one perfect trigonal prismatic sheet of 12 formula units between the two faces of a film of the insulator. The film was melted and quenched alone by the learned potential PET-MAD, with every mass set to 25 u, and four hydrogens on each face, which extra anions balance (two H₂O in an oxide). Restraints kept it within 21 Å, the anions apart, and each hydrogen on an anion near its face. That potential, with D3's dispersion, laid the sheet on the film and set the stack's height. Then r²SCAN+rVV10 relaxed its atoms for up to about eight steps at Γ, and r²SCAN at one other k-point lined up the sheet and the film's middle by the potentials at their atoms. The insulator's edges are medians over 6 cells of the glass alone, which PET-MAD quenched and r²SCAN relaxed. They are from PBE0 with 1/ε∞ of exact exchange, in one snapshot of PET-MAD's zero-point and 300 K vibrations. The sheet is cut from the 2H crystal, as r²SCAN+rVV10 relaxes that. Its edges are the free sheet's in HSE06, each moved as spin–orbit coupling moves r²SCAN's. The code is our DFT code, but for the crystal, the spin–orbit shifts and the glass's ε∞, which are VASP's.", "check_against_measurements": {"summary": "This method failed its check, against 20 barriers for holes by photoemission on MoS₂ and WS₂ of one or more layers. A change of insulator was 1.31 eV off (root mean square), where 0.5 was allowed and predicting no change gives 1.28. The values were 1.0 eV off, and the worst, one each of TiO₂ and ZnO, 2.5 eV. Three changes of channel on silica were 0.95 eV off, against 0.57. Six conduction edges by internal photoemission were from 0.4 eV too low to 1.4 eV too high. These figures are from before hydrogen was tethered to the anions in the melt. The channel's gap, which the barrier for electrons subtracts, is unchecked, as are the density, the permittivity and the bonds.", "properties": {}}, "caveats": ["The barriers rest on the dipoles of the film's faces, which the potential and the assumed amount of hydrogen set, and the standard errors leave that out. The potential feels no long-range field, and nothing keeps a film unpolarised. So a stack's barriers are for the film's middle, between faces whose own can differ by 2 eV. An insulator that is grown on a sheet may meet it quite differently, and its screening of the sheet's gap isn't included.", "A stack has a gap if r²SCAN gives it over 0.3 eV at its one k-point. The others are averaged in, and the mean is unsound if they are the majority.", "By our own rule, a cell is partly crystallised if its cations' strongest Bragg peak is over half a perfect crystal's. Glassy ones have 0.15 to 0.4 of it, and some lie between.", "The hybrid's gaps of these glasses can miss those of real films by about 2 eV either way. Silica's is 9.9 eV against a measured 8.9 (Afanas'ev and Stesmans, 2000).", "The quick quench leaves defects in some films, such as molecules of water, or silicon with under four anions."], "this_stack": {"electron_barrier_ev": 1.844, "hole_barrier_ev": 4.923, "r2scan_gap_at_one_k_point_ev": 1.527}, "mean_of_all_stacks": {"electron_barrier_ev": 1.752, "hole_barrier_ev": 5.015, "percent_with_a_gap": 100.0}, "partly_crystallised": false, "strongest_bragg_peak_of_the_cations": 0.177, "closest_pair_across_without_hydrogen": {"atoms": "Te–O", "angstrom": 3.17}, "hydrogens_on_no_anion": 0, "oxygens_with_two_or_more_hydrogens": 0, "silicons_with_under_four_anions": 0, "quench_ps": 14.1, "structure_from_learned_potential": {"lattice_angstrom": [[12.271, 0.0, 0.0], [-6.135, 10.627, 0.0], [0.0, 0.0, 26.562]], "sites_fractional": [["Mo", 0.1593, 0.6556, 0.0478], ["Te", 0.8265, 0.3233, 0.9805], ["Te", 0.8261, 0.3226, 0.1163], ["Mo", 0.3262, 0.9898, 0.0488], ["Te", 0.9917, 0.6555, 0.9805], ["Te", 0.9933, 0.656, 0.1155], ["Mo", 0.1586, 0.1558, 0.0498], ["Te", 0.8257, 0.8222, 0.981], ["Te", 0.8268, 0.8233, 0.1166], ["Mo", 0.3255, 0.4894, 0.0494], ["Te", 0.9935, 0.1564, 0.9813], ["Te", 0.992, 0.1565, 0.1169], ["Mo", 0.4936, 0.8248, 0.0496], ["Te", 0.16, 0.4886, 0.9806], ["Te", 0.159, 0.4901, 0.1162], ["Mo", 0.492, 0.3226, 0.0495], ["Te", 0.1597, 0.9905, 0.9814], ["Te", 0.1601, 0.9897, 0.1168], ["Mo", 0.6602, 0.6563, 0.0493], ["Te", 0.3242, 0.3209, 0.9826], ["Te", 0.3256, 0.3228, 0.1172], ["Mo", 0.8266, 0.9898, 0.0489], ["Te", 0.4932, 0.6581, 0.9827], ["Te", 0.4934, 0.6568, 0.1168], ["Mo", 0.66, 0.1569, 0.0485], ["Te", 0.3274, 0.8234, 0.9812], ["Te", 0.3246, 0.8216, 0.1158], ["Mo", 0.8264, 0.4891, 0.0488], ["Te", 0.4928, 0.157, 0.9811], ["Te", 0.493, 0.1559, 0.1164], ["Mo", 0.9932, 0.8233, 0.0486], ["Te", 0.6591, 0.4883, 0.9821], ["Te", 0.6597, 0.4891, 0.1166], ["Mo", 0.993, 0.3232, 0.0487], ["Te", 0.6598, 0.9896, 0.9814], ["Te", 0.6607, 0.9914, 0.1165], ["Si", 0.0836, 0.4184, 0.5216], ["Si", 0.333, 0.4635, 0.4687], ["Si", 0.8205, 0.7237, 0.5497], ["O", 0.0255, 0.6061, 0.408], ["O", 0.4821, 0.4865, 0.9], ["O", 0.9179, 0.4229, 0.663], ["Al", 0.9302, 0.4816, 0.4464], ["Al", 0.2372, 0.1815, 0.4829], ["Si", 0.4729, 0.9487, 0.2572], ["O", 0.3373, 0.7789, 0.736], ["O", 0.4532, 0.9824, 0.3978], ["O", 0.2243, 0.4463, 0.5066], ["O", 0.7761, 0.5939, 0.7588], ["Al", 0.972, 0.1239, 0.5411], ["O", 0.4889, 0.2253, 0.7776], ["Si", 0.7968, 0.5421, 0.8122], ["O", 0.7312, 0.1344, 0.8173], ["Si", 0.6055, 0.7679, 0.5639], ["O", 0.5484, 0.4712, 0.8008], ["O", 0.8618, 0.6376, 0.2348], ["Si", 0.0951, 0.787, 0.6741], ["Al", 0.5946, 0.5677, 0.8538], ["O", 0.7938, 0.3818, 0.4064], ["Al", 0.3166, 0.2337, 0.5911], ["O", 0.4548, 0.2477, 0.6225], ["O", 0.6229, 0.3717, 0.5328], ["O", 0.21, 0.3984, 0.8575], ["Si", 0.9663, 0.7841, 0.2491], ["Al", 0.6332, 0.6281, 0.3415], ["Si", 0.2279, 0.3716, 0.6564], ["O", 0.3985, 0.8807, 0.3087], ["O", 0.9723, 0.6643, 0.6573], ["O", 0.2055, 0.911, 0.5584], ["O", 0.5092, 0.3355, 0.3992], ["O", 0.734, 0.958, 0.6722], ["O", 0.8092, 0.5928, 0.5749], ["O", 0.4691, 0.514, 0.4925], ["Al", 0.0775, 0.6741, 0.777], ["Al", 0.3537, 0.8572, 0.7931], ["O", 0.5201, 0.3985, 0.7133], ["Al", 0.6209, 0.2941, 0.407], ["Al", 0.4667, 0.6247, 0.6542], ["O", 0.2877, 0.2328, 0.3342], ["Al", 0.618, 0.9961, 0.7961], ["O", 0.8758, 0.2978, 0.7395], ["O", 0.2437, 0.1107, 0.4251], ["O", 0.578, 0.9918, 0.4818], ["Si", 0.8374, 0.5942, 0.2955], ["Al", 0.3738, 0.8287, 0.673], ["O", 0.8488, 0.508, 0.4914], ["O", 0.7834, 0.4057, 0.8101], ["O", 0.5982, 0.7119, 0.8444], ["O", 0.6278, 0.9128, 0.5642], ["O", 0.481, 0.768, 0.6729], ["O", 0.8786, 0.4916, 0.3052], ["O", 0.523, 0.1112, 0.5685], ["O", 0.5571, 0.1862, 0.4596], ["O", 0.488, 0.6538, 0.5903], ["O", 0.343, 0.5527, 0.4199], ["O", 0.3047, 0.9788, 0.7877], ["Si", 0.4276, 0.0873, 0.7527], ["O", 0.6224, 0.8593, 0.7671], ["Al", 0.8323, 0.2926, 0.8053], ["Al", 0.9015, 0.9025, 0.3124], ["O", 0.0928, 0.801, 0.7385], ["O", 0.975, 0.076, 0.6841], ["O", 0.9337, 0.1623, 0.406], ["Al", 0.6123, 0.6367, 0.4733], ["O", 0.0939, 0.3757, 0.6591], ["Si", 0.771, 0.4606, 0.541], ["O", 0.1806, 0.7557, 0.4795], ["O", 0.2662, 0.7497, 0.388], ["O", 0.3603, 0.9912, 0.4856], ["O", 0.3201, 0.2931, 0.7842], ["Al", 0.8603, 0.5254, 0.6324], ["O", 0.6429, 0.0098, 0.3482], ["O", 0.5277, 0.8648, 0.2319], ["O", 0.3588, 0.2122, 0.528], ["Al", 0.1106, 0.0683, 0.6729], ["O", 0.078, 0.4952, 0.5698], ["Si", 0.865, 0.0629, 0.6478], ["O", 0.1471, 0.0565, 0.7396], ["O", 0.4751, 0.5864, 0.329], ["O", 0.1784, 0.097, 0.6102], ["Al", 0.0296, 0.422, 0.7139], ["O", 0.4847, 0.8613, 0.8307], ["Si", 0.4864, 0.0305, 0.4549], ["O", 0.7352, 0.7901, 0.3321], ["O", 0.3324, 0.5048, 0.6796], ["O", 0.2797, 0.3508, 0.6037], ["Si", 0.8892, 0.0328, 0.4355], ["O", 0.7591, 0.676, 0.4946], ["O", 0.0946, 0.5811, 0.733], ["O", 0.4926, 0.784, 0.3764], ["O", 0.9332, 0.8942, 0.2469], ["O", 0.591, 0.6449, 0.4072], ["Si", 0.2703, 0.8624, 0.5198], ["O", 0.0556, 0.8862, 0.8296], ["O", 0.0768, 0.9044, 0.6548], ["O", 0.9992, 0.2777, 0.5525], ["O", 0.8476, 0.0108, 0.3242], ["O", 0.8317, 0.2328, 0.3199], ["Al", 0.8135, 0.3626, 0.3426], ["Al", 0.7005, 0.9076, 0.3575], ["O", 0.3696, 0.8332, 0.5474], ["Si", 0.096, 0.3456, 0.8157], ["O", 0.6429, 0.2361, 0.3448], ["O", 0.9566, 0.6434, 0.821], ["O", 0.8218, 0.4022, 0.5843], ["Al", 0.5781, 0.3431, 0.6637], ["Si", 0.4637, 0.3447, 0.7714], ["O", 0.2244, 0.7996, 0.6562], ["O", 0.5981, 0.0883, 0.2656], ["Si", 0.1446, 0.7411, 0.4193], ["O", 0.7424, 0.5806, 0.8601], ["Al", 0.9343, 0.1703, 0.3406], ["Al", 0.106, 0.981, 0.3988], ["O", 0.8489, 0.0418, 0.4949], ["O", 0.9773, 0.3525, 0.8362], ["O", 0.7277, 0.7604, 0.5811], ["O", 0.1524, 0.4376, 0.7641], ["Al", 0.3484, 0.2612, 0.3937], ["O", 0.2914, 0.3237, 0.4444], ["O", 0.3771, 0.9649, 0.2205], ["O", 0.1769, 0.1284, 0.2482], ["O", 0.3907, 0.0817, 0.6951], ["Al", 0.4852, 0.1124, 0.6378], ["O", 0.5073, 0.0158, 0.762], ["Al", 0.2517, 0.6148, 0.7637], ["O", 0.7125, 0.4923, 0.662], ["O", 0.6358, 0.2347, 0.6701], ["Al", 0.5079, 0.9553, 0.5717], ["O", 0.9373, 0.7474, 0.3117], ["Si", 0.5184, 0.7499, 0.8095], ["O", 0.9708, 0.967, 0.4268], ["O", 0.2141, 0.7141, 0.8124], ["O", 0.7015, 0.5464, 0.3191], ["Si", 0.6718, 0.1317, 0.3185], ["O", 0.011, 0.4128, 0.471], ["Al", 0.5088, 0.2164, 0.5255], ["O", 0.8511, 0.1938, 0.6411], ["Si", 0.4579, 0.6348, 0.383], ["Al", 0.0958, 0.9367, 0.5861], ["Si", 0.4016, 0.8505, 0.3676], ["Si", 0.1557, 0.1568, 0.3063], ["O", 0.7371, 0.9283, 0.423], ["Al", 0.1447, 0.9396, 0.7752], ["O", 0.0759, 0.2283, 0.3109], ["Al", 0.9749, 0.362, 0.6077], ["O", 0.6118, 0.6663, 0.6929], ["O", 0.1253, 0.8538, 0.4003], ["O", 0.6031, 0.7663, 0.5005], ["O", 0.0652, 0.2098, 0.7946], ["O", 0.9, 0.0357, 0.5931], ["Al", 0.6787, 0.9336, 0.4893], ["Al", 0.6653, 0.5605, 0.7128], ["Al", 0.792, 0.2672, 0.6814], ["O", 0.4785, 0.9641, 0.638], ["O", 0.107, 0.8269, 0.2293], ["O", 0.2064, 0.2513, 0.6911], ["O", 0.3953, 0.6336, 0.7871], ["Al", 0.63, 0.8244, 0.702], ["O", 0.9582, 0.8399, 0.5546], ["O", 0.1014, 0.1289, 0.5146], ["O", 0.0692, 0.0113, 0.3347], ["Al", 0.176, 0.2094, 0.7556], ["H", 0.3011, 0.9583, 0.2342], ["H", 0.1009, 0.0632, 0.2326], ["H", 0.1204, 0.7598, 0.2182], ["H", 0.4731, 0.775, 0.232], ["H", 0.0208, 0.931, 0.8463], ["H", 0.4066, 0.4911, 0.8956], ["H", 0.9751, 0.729, 0.8329], ["H", 0.2719, 0.3768, 0.8461]]}, "structure_after_r2scan": {"lattice_angstrom": [[12.271, 0.0, 0.0], [-6.135, 10.627, 0.0], [0.0, 0.0, 26.562]], "sites_fractional": [["Mo", 0.1352, 0.6476, 0.0407], ["Te", 0.8014, 0.3156, 0.9731], ["Te", 0.8008, 0.3137, 0.1095], ["Mo", 0.3008, 0.981, 0.0413], ["Te", 0.9669, 0.6473, 0.9737], ["Te", 0.9691, 0.6483, 0.1084], ["Mo", 0.133, 0.1478, 0.0419], ["Te", 0.8006, 0.8138, 0.9733], ["Te", 0.8013, 0.8148, 0.1095], ["Mo", 0.2986, 0.4794, 0.0417], ["Te", 0.9672, 0.1481, 0.9735], ["Te", 0.9662, 0.1477, 0.1092], ["Mo", 0.4679, 0.8175, 0.0414], ["Te", 0.1339, 0.4807, 0.973], ["Te", 0.1334, 0.4812, 0.1091], ["Mo", 0.4666, 0.3144, 0.042], ["Te", 0.1337, 0.9818, 0.974], ["Te", 0.1344, 0.9817, 0.109], ["Mo", 0.6359, 0.6477, 0.0419], ["Te", 0.2988, 0.3119, 0.9745], ["Te", 0.2998, 0.314, 0.11], ["Mo", 0.8004, 0.9804, 0.0412], ["Te", 0.4673, 0.6491, 0.9756], ["Te", 0.4674, 0.6488, 0.1087], ["Mo", 0.6353, 0.1487, 0.041], ["Te", 0.3011, 0.8154, 0.973], ["Te", 0.2999, 0.8137, 0.1086], ["Mo", 0.8011, 0.4802, 0.0421], ["Te", 0.4675, 0.1488, 0.9737], ["Te", 0.468, 0.1476, 0.1091], ["Mo", 0.9672, 0.815, 0.0413], ["Te", 0.6347, 0.4795, 0.975], ["Te", 0.6343, 0.4805, 0.1099], ["Mo", 0.9671, 0.3151, 0.0412], ["Te", 0.6349, 0.9821, 0.9731], ["Te", 0.6353, 0.983, 0.1089], ["Si", 0.0882, 0.4207, 0.5237], ["Si", 0.3379, 0.4651, 0.471], ["Si", 0.827, 0.7262, 0.5525], ["O", 0.0314, 0.6067, 0.4102], ["O", 0.4653, 0.4645, 0.8809], ["O", 0.9238, 0.4267, 0.6661], ["Al", 0.9341, 0.4817, 0.4479], ["Al", 0.2416, 0.1835, 0.4843], ["Si", 0.4726, 0.946, 0.258], ["O", 0.3458, 0.786, 0.739], ["O", 0.4602, 0.9851, 0.4], ["O", 0.2284, 0.4465, 0.5088], ["O", 0.7953, 0.5957, 0.7572], ["Al", 0.976, 0.1277, 0.5426], ["O", 0.4962, 0.2354, 0.7772], ["Si", 0.8053, 0.5413, 0.8117], ["O", 0.7414, 0.1374, 0.8208], ["Si", 0.612, 0.7704, 0.5667], ["O", 0.5644, 0.4933, 0.7856], ["O", 0.8555, 0.633, 0.2365], ["Si", 0.1028, 0.7902, 0.6774], ["Al", 0.5961, 0.5684, 0.8468], ["O", 0.7975, 0.3815, 0.4081], ["Al", 0.3202, 0.2349, 0.5924], ["O", 0.4606, 0.2473, 0.621], ["O", 0.6306, 0.3744, 0.5359], ["O", 0.2166, 0.412, 0.8602], ["Si", 0.962, 0.7808, 0.2478], ["Al", 0.6361, 0.625, 0.3443], ["Si", 0.2331, 0.3742, 0.6586], ["O", 0.4017, 0.8818, 0.3109], ["O", 0.9815, 0.6688, 0.6587], ["O", 0.2117, 0.9121, 0.5609], ["O", 0.5124, 0.3352, 0.4007], ["O", 0.7385, 0.9606, 0.6737], ["O", 0.8154, 0.5954, 0.5776], ["O", 0.4738, 0.5157, 0.4954], ["Al", 0.084, 0.679, 0.7805], ["Al", 0.36, 0.8622, 0.7963], ["O", 0.5116, 0.3918, 0.7074], ["Al", 0.6243, 0.2939, 0.4088], ["Al", 0.4744, 0.6261, 0.6575], ["O", 0.2873, 0.2307, 0.3362], ["Al", 0.6265, 0.0018, 0.7987], ["O", 0.8834, 0.2991, 0.7414], ["O", 0.2467, 0.1117, 0.4269], ["O", 0.5823, 0.993, 0.4844], ["Si", 0.8409, 0.5929, 0.2971], ["Al", 0.3814, 0.8318, 0.6758], ["O", 0.8556, 0.5097, 0.4938], ["O", 0.7875, 0.4035, 0.8096], ["O", 0.6066, 0.7164, 0.8444], ["O", 0.6334, 0.9149, 0.5666], ["O", 0.4871, 0.7699, 0.6751], ["O", 0.8829, 0.4906, 0.3067], ["O", 0.528, 0.1112, 0.5696], ["O", 0.5601, 0.1876, 0.4623], ["O", 0.4959, 0.6549, 0.5932], ["O", 0.348, 0.5566, 0.4233], ["O", 0.3158, 0.9866, 0.7894], ["Si", 0.4379, 0.0949, 0.754], ["O", 0.6284, 0.8647, 0.7687], ["Al", 0.8409, 0.2945, 0.8075], ["Al", 0.902, 0.8983, 0.3136], ["O", 0.1001, 0.8058, 0.7414], ["O", 0.9796, 0.076, 0.6851], ["O", 0.938, 0.1635, 0.4057], ["Al", 0.6176, 0.6382, 0.4762], ["O", 0.1004, 0.3811, 0.6608], ["Si", 0.779, 0.464, 0.5438], ["O", 0.1827, 0.7535, 0.4826], ["O", 0.2729, 0.7534, 0.3915], ["O", 0.3624, 0.9885, 0.4869], ["O", 0.3281, 0.3041, 0.7848], ["Al", 0.8648, 0.5292, 0.6367], ["O", 0.6459, 0.0082, 0.3493], ["O", 0.5324, 0.8658, 0.2344], ["O", 0.3633, 0.214, 0.5291], ["Al", 0.1176, 0.0718, 0.6759], ["O", 0.0842, 0.4998, 0.5714], ["Si", 0.8696, 0.0655, 0.6494], ["O", 0.1542, 0.0613, 0.7426], ["O", 0.4778, 0.5826, 0.3328], ["O", 0.1832, 0.0986, 0.6123], ["Al", 0.0365, 0.4261, 0.7168], ["O", 0.4919, 0.8675, 0.8325], ["Si", 0.4908, 0.0318, 0.4573], ["O", 0.7377, 0.7869, 0.3351], ["O", 0.3393, 0.5058, 0.6821], ["O", 0.2832, 0.3514, 0.6057], ["Si", 0.8929, 0.0354, 0.4364], ["O", 0.7646, 0.6774, 0.4975], ["O", 0.1, 0.5855, 0.7362], ["O", 0.4977, 0.7847, 0.3784], ["O", 0.9294, 0.8912, 0.2484], ["O", 0.5956, 0.6459, 0.4104], ["Si", 0.2746, 0.8616, 0.5221], ["O", 0.0692, 0.8834, 0.833], ["O", 0.085, 0.908, 0.6579], ["O", 0.0033, 0.2813, 0.555], ["O", 0.849, 0.0071, 0.3264], ["O", 0.8325, 0.2304, 0.3203], ["Al", 0.8161, 0.3611, 0.3439], ["Al", 0.7018, 0.905, 0.3591], ["O", 0.3746, 0.8328, 0.5493], ["Si", 0.1055, 0.3533, 0.8183], ["O", 0.6457, 0.2348, 0.3473], ["O", 0.9625, 0.6399, 0.8249], ["O", 0.8306, 0.4069, 0.5874], ["Al", 0.5846, 0.347, 0.6615], ["Si", 0.4663, 0.3507, 0.7667], ["O", 0.2319, 0.8024, 0.6591], ["O", 0.5956, 0.0873, 0.2677], ["Si", 0.1495, 0.742, 0.422], ["O", 0.7386, 0.5736, 0.8564], ["Al", 0.936, 0.1676, 0.3399], ["Al", 0.1083, 0.9809, 0.4009], ["O", 0.8538, 0.0473, 0.4958], ["O", 0.9866, 0.3619, 0.8373], ["O", 0.7352, 0.7642, 0.5836], ["O", 0.1605, 0.4425, 0.7654], ["Al", 0.3515, 0.2612, 0.3949], ["O", 0.2976, 0.3263, 0.4461], ["O", 0.3746, 0.9561, 0.2211], ["O", 0.1849, 0.1196, 0.2507], ["O", 0.398, 0.0856, 0.6964], ["Al", 0.4915, 0.1139, 0.6394], ["O", 0.521, 0.0275, 0.7634], ["Al", 0.2581, 0.62, 0.767], ["O", 0.7175, 0.4953, 0.6657], ["O", 0.6422, 0.2383, 0.6701], ["Al", 0.5128, 0.956, 0.5734], ["O", 0.9421, 0.747, 0.3116], ["Si", 0.525, 0.7557, 0.8112], ["O", 0.9749, 0.9693, 0.4298], ["O", 0.2215, 0.7184, 0.8149], ["O", 0.7077, 0.545, 0.3239], ["Si", 0.6723, 0.1296, 0.3197], ["O", 0.0148, 0.413, 0.4731], ["Al", 0.5143, 0.2198, 0.5286], ["O", 0.857, 0.1974, 0.6434], ["Si", 0.4627, 0.6357, 0.3858], ["Al", 0.1026, 0.9376, 0.5894], ["Si", 0.4075, 0.853, 0.3694], ["Si", 0.1572, 0.1513, 0.3069], ["O", 0.7406, 0.9296, 0.4248], ["Al", 0.1541, 0.9452, 0.7786], ["O", 0.0752, 0.2209, 0.3089], ["Al", 0.98, 0.3683, 0.6102], ["O", 0.6176, 0.6683, 0.6966], ["O", 0.1281, 0.854, 0.404], ["O", 0.6098, 0.7685, 0.5032], ["O", 0.0729, 0.2163, 0.798], ["O", 0.9023, 0.0388, 0.5941], ["Al", 0.6841, 0.9357, 0.4913], ["Al", 0.6622, 0.5562, 0.7206], ["Al", 0.7978, 0.2702, 0.6841], ["O", 0.4843, 0.9657, 0.6397], ["O", 0.0995, 0.8239, 0.2246], ["O", 0.2089, 0.2529, 0.6934], ["O", 0.4019, 0.6388, 0.7892], ["Al", 0.6364, 0.8268, 0.7043], ["O", 0.9652, 0.8422, 0.5573], ["O", 0.1072, 0.1362, 0.5163], ["O", 0.0701, 0.0081, 0.337], ["Al", 0.1815, 0.2142, 0.7587], ["H", 0.2975, 0.9506, 0.2328], ["H", 0.1123, 0.0581, 0.2321], ["H", 0.108, 0.7607, 0.2061], ["H", 0.4797, 0.793, 0.2141], ["H", 0.0832, 0.9262, 0.8648], ["H", 0.4262, 0.5047, 0.8985], ["H", 0.9805, 0.7229, 0.8389], ["H", 0.2885, 0.4018, 0.8527]]}, "definitions": "The barrier for holes is the channel's valence edge less the insulator's, and that for electrons is the insulator's conduction edge less the channel's. By our own rule, the glass's valence edge passes over one filled level for every 20 anions, which in oxides usually puts it 0.2 to 0.7 eV under the highest, and with nitrogen can put it further. Its conduction edge passes over up to as many empty levels that are spread over fewer than ten atoms.", "run_times": ["r²SCAN and HSE06 on the channel in our DFT code, 2 runs (3 to 12 atoms): 17 to 235 s each on 16 vCPUs (AMD EPYC, Intel Xeon).", "melt, quench and vibrations of the glass with PET-MAD, 6 runs (116 atoms): 2,317 to 2,415 s each on 4 vCPUs (AMD EPYC).", "r²SCAN relaxation of the glass in our DFT code, 6 runs (116 atoms): 118 to 211 s each on 16 vCPUs (AMD EPYC, Intel Xeon).", "levels of the glass in our DFT code, once with HSE06 and twice with dielectric-dependent PBE0, 6 runs (116 atoms): 167 to 314 s each on 16 vCPUs (AMD EPYC, Intel Xeon).", "melt and quench of the film with PET-MAD, 16 runs (174 atoms): 2,805 to 3,688 s each on 4 vCPUs (AMD EPYC).", "relaxation of the sheet on the film with PET-MAD and D3, 16 runs (210 atoms): 420 to 1,103 s each on 4 vCPUs (AMD EPYC, Intel Xeon).", "r²SCAN+rVV10 relaxation of the stack in our DFT code, 16 runs (210 atoms): 87 to 347 s each on 16 vCPUs (AMD EPYC, Intel Xeon)."]}